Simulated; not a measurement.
{"series": "on bare TiN(100): a precursor of Al dissociates at its bond to Me", "what_changes": "the rest of the precursor", "about": "These values are gathered from the members' own records, and the series may have further members that aren't given here. A pair of members is compared in the methods that have both. The methods disagree on it if two put it in opposite orders, each by more than any stated margin, and it's otherwise too close to tell if one is within that margin. Signs are counted likewise. A percentage is null where the mean size is within the margin. Agreement between methods doesn't show that they're right.", "quantities": [{"quantity": "the barrier from the lowest earlier minimum on the surface to the saddle, in eV", "methods_and_checks": ["Plane-wave PAW DFT on slabs in the DFT code, with no zero-point terms. A learned potential proposed the structures, r²SCAN+rVV10 converged them, and any other method is a single point on those. This sort of step missed our check against measurements. Against 10 barriers from the gas to the dissociation of H₂, CH₄ and NH₃ on elemental metals, derived from experiments, r²SCAN+rVV10 was off by 0.34 eV on average (55% of their mean size), and too low in 9. Of 24 differences over 0.3 eV between those cases, r²SCAN+rVV10 had the right sign in 24, and was off by 0.26 eV (35%) on average. Most of the references are for a rigid face, where ours relaxes. That of H₂ on Ru is on the way in from the gas, where ours is a later saddle. No precursor was checked. RPBE has no dispersion term, so can put a state that dispersion binds, as it does a large adsorbed molecule, far too high. The methods' agreement is therefore also counted without it."], "members": [{"member": "AlMe₂(OiPr) monomer", "note": "Its own record lists a doubt. The program warned of one of its states in rev-vdW-DF2 and RPBE.", "r²SCAN+rVV10": 2.01, "rev-vdW-DF2": 1.9, "RPBE": 1.8}, {"member": "AlMe₂Cl monomer", "note": "Its own record lists a doubt. The program warned of one of its states in rev-vdW-DF2 and RPBE.", "r²SCAN+rVV10": 1.9, "rev-vdW-DF2": 1.81, "RPBE": 1.8}, {"member": "AlMe₃ monomer", "note": "Its own record lists a doubt. The program warned of one of its states in rev-vdW-DF2 and RPBE.", "r²SCAN+rVV10": 1.56, "rev-vdW-DF2": 1.48, "RPBE": 1.46}], "agreement": {"margin": 0.03, "all methods but RPBE": {"on_each_member's_sign": {"agree": 3, "disagree": 0}, "on_each_pair's_order": {"agree": 3, "disagree": 0}}, "all methods": {"on_each_member's_sign": {"agree": 3, "disagree": 0}, "on_each_pair's_order": {"agree": 2, "disagree": 0, "too_close_to_tell": 1}}, "rev-vdW-DF2 against r²SCAN+rVV10": {"on_each_member's_sign": {"agree": 3, "disagree": 0}, "on_each_pair's_order": {"agree": 3, "disagree": 0}, "mean_difference": -0.0933, "mean_absolute_difference_as_percent_of_the_mean_size": 5.1, "mean_absolute_difference_in_changes_between_members_as_percent_of_their_mean_size": 6.7}, "RPBE against r²SCAN+rVV10": {"on_each_member's_sign": {"agree": 3, "disagree": 0}, "on_each_pair's_order": {"agree": 2, "disagree": 0, "too_close_to_tell": 1}, "mean_difference": -0.137, "mean_absolute_difference_as_percent_of_the_mean_size": 7.5, "mean_absolute_difference_in_changes_between_members_as_percent_of_their_mean_size": 24.4}}}, {"quantity": "the largest rise on the whole way from the reactants to the products, any desorption included, in eV", "methods_and_checks": ["Plane-wave PAW DFT on slabs in the DFT code, with no zero-point terms. A learned potential proposed the structures, r²SCAN+rVV10 converged them, and any other method is a single point on those. This sort of step missed our check against measurements. Against 10 barriers from the gas to the dissociation of H₂, CH₄ and NH₃ on elemental metals, derived from experiments, r²SCAN+rVV10 was off by 0.34 eV on average (55% of their mean size), and too low in 9. Of 24 differences over 0.3 eV between those cases, r²SCAN+rVV10 had the right sign in 24, and was off by 0.26 eV (35%) on average. Most of the references are for a rigid face, where ours relaxes. That of H₂ on Ru is on the way in from the gas, where ours is a later saddle. No precursor was checked. RPBE has no dispersion term, so can put a state that dispersion binds, as it does a large adsorbed molecule, far too high. The methods' agreement is therefore also counted without it."], "members": [{"member": "AlMe₂(OiPr) monomer", "note": "Its own record lists a doubt. The program warned of one of its states in rev-vdW-DF2 and RPBE.", "r²SCAN+rVV10": 2.01, "rev-vdW-DF2": 1.9, "RPBE": 1.8}, {"member": "AlMe₂Cl monomer", "note": "Its own record lists a doubt. The program warned of one of its states in rev-vdW-DF2 and RPBE.", "r²SCAN+rVV10": 1.9, "rev-vdW-DF2": 1.81, "RPBE": 1.8}, {"member": "AlMe₃ monomer", "note": "Its own record lists a doubt. The program warned of one of its states in rev-vdW-DF2 and RPBE.", "r²SCAN+rVV10": 1.56, "rev-vdW-DF2": 1.48, "RPBE": 1.46}], "agreement": {"margin": 0.03, "all methods but RPBE": {"on_each_member's_sign": {"agree": 3, "disagree": 0}, "on_each_pair's_order": {"agree": 3, "disagree": 0}}, "all methods": {"on_each_member's_sign": {"agree": 3, "disagree": 0}, "on_each_pair's_order": {"agree": 2, "disagree": 0, "too_close_to_tell": 1}}, "rev-vdW-DF2 against r²SCAN+rVV10": {"on_each_member's_sign": {"agree": 3, "disagree": 0}, "on_each_pair's_order": {"agree": 3, "disagree": 0}, "mean_difference": -0.0933, "mean_absolute_difference_as_percent_of_the_mean_size": 5.1, "mean_absolute_difference_in_changes_between_members_as_percent_of_their_mean_size": 6.7}, "RPBE against r²SCAN+rVV10": {"on_each_member's_sign": {"agree": 3, "disagree": 0}, "on_each_pair's_order": {"agree": 2, "disagree": 0, "too_close_to_tell": 1}, "mean_difference": -0.137, "mean_absolute_difference_as_percent_of_the_mean_size": 7.5, "mean_absolute_difference_in_changes_between_members_as_percent_of_their_mean_size": 24.4}}}, {"quantity": "the saddle's energy from the gas, in eV", "methods_and_checks": ["Plane-wave PAW DFT on slabs in the DFT code, with no zero-point terms. A learned potential proposed the structures, r²SCAN+rVV10 converged them, and any other method is a single point on those. This sort of step missed our check against measurements. Against 10 barriers from the gas to the dissociation of H₂, CH₄ and NH₃ on elemental metals, derived from experiments, r²SCAN+rVV10 was off by 0.34 eV on average (55% of their mean size), and too low in 9. Of 24 differences over 0.3 eV between those cases, r²SCAN+rVV10 had the right sign in 24, and was off by 0.26 eV (35%) on average. Most of the references are for a rigid face, where ours relaxes. That of H₂ on Ru is on the way in from the gas, where ours is a later saddle. No precursor was checked. RPBE has no dispersion term, so can put a state that dispersion binds, as it does a large adsorbed molecule, far too high. The methods' agreement is therefore also counted without it."], "members": [{"member": "AlMe₂(OiPr) monomer", "note": "Its own record lists a doubt. The program warned of one of its states in rev-vdW-DF2 and RPBE.", "rev-vdW-DF2": -0.54, "RPBE": 1.07}, {"member": "AlMe₂Cl monomer", "note": "Its own record lists a doubt. The program warned of one of its states in rev-vdW-DF2 and RPBE.", "rev-vdW-DF2": -0.23, "RPBE": 1.01}, {"member": "AlMe₃ monomer", "note": "Its own record lists a doubt. The program warned of one of its states in rev-vdW-DF2 and RPBE.", "rev-vdW-DF2": -0.31, "RPBE": 0.97}]}, {"quantity": "the adsorption energy, in eV", "methods_and_checks": ["Plane-wave PAW DFT on slabs in the DFT code, with no zero-point terms. A learned potential proposed the structures, r²SCAN+rVV10 converged them, and any other method is a single point on those. This sort of step missed our check against measurements. Against 10 barriers from the gas to the dissociation of H₂, CH₄ and NH₃ on elemental metals, derived from experiments, r²SCAN+rVV10 was off by 0.34 eV on average (55% of their mean size), and too low in 9. Of 24 differences over 0.3 eV between those cases, r²SCAN+rVV10 had the right sign in 24, and was off by 0.26 eV (35%) on average. Most of the references are for a rigid face, where ours relaxes. That of H₂ on Ru is on the way in from the gas, where ours is a later saddle. No precursor was checked. RPBE has no dispersion term, so can put a state that dispersion binds, as it does a large adsorbed molecule, far too high. The methods' agreement is therefore also counted without it."], "members": [{"member": "AlMe₂(OiPr) monomer", "note": "Its own record lists a doubt.", "r²SCAN+rVV10": -2.89, "rev-vdW-DF2": -2.44, "RPBE": -0.72}, {"member": "AlMe₂Cl monomer", "note": "Its own record lists a doubt. The program warned of one of its states in rev-vdW-DF2 and RPBE.", "r²SCAN+rVV10": -2.41, "rev-vdW-DF2": -2.04, "RPBE": -0.8}, {"member": "AlMe₃ monomer", "note": "Its own record lists a doubt. The program warned of one of its states in rev-vdW-DF2 and RPBE.", "r²SCAN+rVV10": -2.15, "rev-vdW-DF2": -1.79, "RPBE": -0.49}], "agreement": {"margin": 0.03, "all methods but RPBE": {"on_each_member's_sign": {"agree": 3, "disagree": 0}, "on_each_pair's_order": {"agree": 3, "disagree": 0}}, "all methods": {"on_each_member's_sign": {"agree": 3, "disagree": 0}, "on_each_pair's_order": {"agree": 2, "disagree": 1}}, "rev-vdW-DF2 against r²SCAN+rVV10": {"on_each_member's_sign": {"agree": 3, "disagree": 0}, "on_each_pair's_order": {"agree": 3, "disagree": 0}, "mean_difference": 0.393, "mean_absolute_difference_as_percent_of_the_mean_size": 15.8, "mean_absolute_difference_in_changes_between_members_as_percent_of_their_mean_size": 12.2}, "RPBE against r²SCAN+rVV10": {"on_each_member's_sign": {"agree": 3, "disagree": 0}, "on_each_pair's_order": {"agree": 2, "disagree": 1}, "mean_difference": 1.81, "mean_absolute_difference_as_percent_of_the_mean_size": 73.0, "mean_absolute_difference_in_changes_between_members_as_percent_of_their_mean_size": 75.7}}}, {"quantity": "the reaction energy, in eV", "methods_and_checks": ["Plane-wave PAW DFT on slabs in the DFT code, with no zero-point terms. A learned potential proposed the structures, r²SCAN+rVV10 converged them, and any other method is a single point on those. This sort of step missed our check against measurements. Against 10 barriers from the gas to the dissociation of H₂, CH₄ and NH₃ on elemental metals, derived from experiments, r²SCAN+rVV10 was off by 0.34 eV on average (55% of their mean size), and too low in 9. Of 24 differences over 0.3 eV between those cases, r²SCAN+rVV10 had the right sign in 24, and was off by 0.26 eV (35%) on average. Most of the references are for a rigid face, where ours relaxes. That of H₂ on Ru is on the way in from the gas, where ours is a later saddle. No precursor was checked. RPBE has no dispersion term, so can put a state that dispersion binds, as it does a large adsorbed molecule, far too high. The methods' agreement is therefore also counted without it."], "members": [{"member": "AlMe₂(OiPr) monomer", "note": "Its own record lists a doubt.", "r²SCAN+rVV10": -1.51, "rev-vdW-DF2": -1.07, "RPBE": 0.53}, {"member": "AlMe₂Cl monomer", "note": "Its own record lists a doubt. The program warned of one of its states in rev-vdW-DF2 and RPBE.", "r²SCAN+rVV10": -1.13, "rev-vdW-DF2": -0.76, "RPBE": 0.43}, {"member": "AlMe₃ monomer", "note": "Its own record lists a doubt. The program warned of one of its states in rev-vdW-DF2 and RPBE.", "rev-vdW-DF2": -0.63, "RPBE": 0.61}]}]}